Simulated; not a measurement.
{"formula": "Li2SrUF8", "space_group": "I-4", "property": "magnetic ground state among collinear orders", "method": {"name": "r²SCAN+U (U = 1 eV on uranium)", "program": "dft", "known_error": "On oxides and halides of Ce and uranium we have tested it on only two measured magnets, which are too few to give its error."}, "notes": ["The moments are spins alone, and a site's is that within a sphere whose radius is about 0.4 of its atom's shortest bond.", "The values with spin–orbit coupling rest on a further run, with no atom moved and the spins started along c. All the others leave it out. A small change in an actinide's spin doesn't show that the coupling matters little.", "The moments on uranium are the spins alone, without the orbital moment, which opposes the spin and is usually as large or larger. The real moments on uranium, and their order, may be quite different, or they may vanish.", "In our tests on UO₂, CeO₂ and CeF₃, the gap in r²SCAN+U was about 1 to 3 eV too narrow (against the measured gaps in Chen and Kaltsoyannis, J. Phys. Chem. C 126, 11426, 2022; Lukens et al., Chemical Science, 2023; and Itoh et al., Journal of Luminescence, 2009).", "With spin–orbit coupling a gap in r²SCAN+U is usually too narrow, so it needn't be nearer the real one than the gap without."], "caution": "Some of these results are doubtful; see the notes after them.", "structure": {"cell": {"a": 5.276, "c": 11.419}, "sites": [["Li", "2a", 0, 0, 0], ["Li", "2c", 0, 0.5, 0.25], ["Sr", "2b", 0, 0, 0.5], ["U", "2d", 0, 0.5, 0.75], ["F", "8g", 0.1416, 0.2716, 0.9123], ["F", "8g", 0.1658, 0.7788, 0.3205]], "relaxed_in": "r²SCAN+U (U = 1 eV on uranium)", "starting_structure": "a calculated one from the Alexandria database"}, "values": {"magnetic_order": "ferromagnetic", "kind_of_order_is_decided_in_this_method": false, "net_moment_μB_per_formula_unit": 2.0, "magnetisation_T": 0.15, "site_moments_μB": {"U": 1.7}, "with_spin_orbit": {"sizes_of_spin_moments_μB": {"U": 1.59}, "net_spin_moment_μB_per_formula_unit": 1.88}, "without_it_on_the_same_k_points": {"sizes_of_spin_moments_μB": {"U": 1.7}, "net_spin_moment_μB_per_formula_unit": 2.0}}, "ground_state": {"method": "r²SCAN+U", "program": "dft", "energy_above_hull_meV_per_atom": 5}, "notes_on_the_results": {"notes": ["The lowest orders that were compared lie within 1 meV per magnetic atom of each other, so in this method the crystal would order only below about 10 K, if at all, unless other pairs of spins couple more strongly.", "The magnetic order is undecided, since the lowest states are too close to rank with confidence. One of them has opposed spins and no net moment, and the values are for another.", "This is the lowest state found from nine collinear starts. With the full k-points, and relaxed only where that promised a gain, the best other state, in which the share of U–U pairs that are opposed is all at 5.27 Å, all at 5.29 Å and 2/3 at 6.81 Å, lies within 0.1 meV per U of it.", "An order of the f orbitals strains the crystal by up to 0.4% and shifts atoms by up to 0.03 Å, which is averaged out in the structure that is given. Before that averaging, U has 8 F at 2.25 to 2.35 Å.", "The electrons with a U may settle in several states, and this is the lowest that a search found in this cell. The orbitals with a U have less symmetry than the starting structure, and the atoms were free to follow. A run that starts from free atoms' orbitals, with high parallel spins, ends instead in another insulating state. That lies 2 meV per atom above the lowest state that a search of the orbitals finds, with both on a starting guess that a learned potential had relaxed and DFT hadn't."]}}